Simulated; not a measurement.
{"formula": "Ca5PtGe2", "space_group": "I4/mcm", "property": "Bader charges", "method": {"name": "r²SCAN, with Bader's analysis of the density", "program": "our DFT code", "known_error": "In our tests on over 100 crystals, our DFT code's and VASP's mean charges of an element differed by 0.01 e in the median, and by about 0.3 e at most, in perchlorates, where our DFT code's match a calculation with all the electrons."}, "notes": ["A Bader charge is not an oxidation state: in a salt it's usually smaller, and in an alloy it also counts how the atoms share the space.", "Our own script averages the atoms' charges, and gives any maximum of the density on a bond between two like atoms of a non-metal or metalloid to those atoms.", "Electrons between the atoms, as in an electride, count as an atom's unless the density has a maximum there.", "The values leave out spin–orbit coupling."], "values": {"mean_charges_e": {"Ca": 1.29, "Pt": -2.64, "Ge": -1.89}, "mean_basin_volumes_Å3": {"Ca": 16.4, "Pt": 54.3, "Ge": 37.7}, "electrons_outside_the_atoms_per_formula_unit": 0.03}, "structure": {"cell": {"a": 7.595, "c": 14.722}, "sites": [["Ca", "4c", 0, 0, 0], ["Ca", "16l", 0.1767, 0.6767, 0.1448], ["Pt", "4a", 0, 0, 0.25], ["Ge", "8h", 0.382, 0.882, 0]], "relaxed_in": "r²SCAN", "starting_structure": "a calculated one from the Alexandria database"}, "ground_state": {"method": "r²SCAN", "program": "our DFT code", "energy_above_hull_meV_per_atom": 83, "magnetic_order": "none"}, "notes_on_the_results": {"notes": ["The density has maxima away from the nuclei, whose 0.03 electrons per formula unit belong to no atom."]}, "run_times": {"this_property": ["Our DFT code, r²SCAN single point with Bader charges (16 atoms, 200 k-points): 36 s on 4 vCPUs (AMD EPYC)."]}}